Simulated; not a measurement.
{"formula": "Ni", "space_group": "Fm-3m", "property": "magnetocrystalline anisotropy and orbital moments", "method": {"name": "r²SCAN with spin–orbit coupling, by second variation with a local stand-in for r²SCAN's exchange–correlation kernel in the spins' response", "program": "dft", "known_error": "On 20 ferromagnetic metals in our tests, given their measured structures and orders, it had the measured easy direction for 15 and the anisotropy constant within a factor of two for 10, but another order can reverse its sign."}, "notes": ["The finest k-mesh has 26,244 points, with 37 empty bands and a smearing of 0.1 eV.", "By its cubic symmetry the crystal has no anisotropy of second order.", "The remaining notes are on the crystal's structure and ground state.", "r²SCAN can give a metal moments that are too large, or that the real one lacks, and can choose the wrong order."], "caution": "Some of these results are doubtful; see the notes after them.", "values": {"anisotropy_constant_MJ_per_m3": null}, "structure": {"cell": {"a": 3.478}, "sites": [["Ni", "4a", 0, 0, 0]], "relaxed_in": "r²SCAN", "starting_structure": "a calculated one from the Open Quantum Materials Database"}, "ground_state": {"method": "r²SCAN", "program": "dft", "energy_above_hull_meV_per_atom": 0, "magnetic_order": "ferromagnetic"}, "notes_on_the_results": {"notes": ["The cell in which it was calculated lacks the crystal's cubic symmetry, so the constant below is only that cell's error, and isn't given as a value.", "Spin–orbit coupling is added to the collinear state by second variation. In r²SCAN the spin moments within atomic spheres are Ni 0.83 μB. The net spin moment gives μ₀M = 0.85 T.", "The spins come out lying in the plane at right angles to c. Along c they cost 0.0013 meV per magnetic atom more, so K = −0.020 MJ/m³, to within about 0.044 from the k-points and their smearing. K is too near its error, so which direction is easier isn't settled.", "In meV per magnetic atom, the energy along a less that along c is made of −0.0013 from spin–orbit coupling in second variation and +0.0000 from the dipolar fields of every atom's moment (without a sample's shape). Half the change in each element's spin–orbit energy is Ni −0.0010. That would add up to the first part if second order were exact.", "Orbital moments within atomic spheres, in second variation, with the spins along c and then along a, and positive where parallel to the atom's spin: Ni 0.048 and 0.048 μB.", "The anisotropy field 2|K|/M would be 0.058 T, but no field, magnetic hardness or energy product is given as a value, since K's sign isn't settled.", "The remaining notes are on the crystal's structure and ground state.", "The crystal's relaxation began in space group Im-3m with 1 atom in the primitive cell, and didn't keep that symmetry.", "Only estimates put some other structures of this formula higher, so one may still be lower. They rest partly on a stored DFT result in the DFT code's r²SCAN, and partly on a structure that a learned potential relaxed, and DFT didn't."]}, "run_times": {"this_property": ["r²SCAN single point with force-theorem magnetic anisotropy, 2 runs (4 atoms, 972 k-points, spin-polarised): 38 s and 2.4 min (7,776-point k-mesh for the non-self-consistent bands) on 4 vCPUs.", "r²SCAN single point with force-theorem magnetic anisotropy (4 atoms, 972 k-points, 26,244-point k-mesh for the non-self-consistent bands, spin-polarised): 62 s on 16 vCPUs (AMD EPYC).", "pymatgen, Ewald sums of magnetic dipoles: 2 s on 4 vCPUs (Intel Xeon).", "Together these used 29 vCPU-minutes."]}}